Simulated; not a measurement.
{"formula": "C6H5O3N", "space_group": "P2_1/m", "property": "orbital make-up of the electronic states", "method": {"name": "r²SCAN+rVV10, with Löwdin's projections of the states", "program": "our DFT code", "known_error": "In our tests on 61 crystals, our DFT code and VASP agreed within 0.05 eV on a centre and 1 point on a share nine times in ten, but another choice of orbitals often changes a share by 10 to 60% of itself, and typically moves a centre by 0.1 eV, or by 0.3 for an early metal's d and 0.7 for a metal's p."}, "notes": ["Our DFT code projects the states on free atoms' orbitals, made orthogonal by Löwdin's method, and our own script averages over energy, so counts and shares are approximate.", "A shell's centre is the mean energy of the middle 80% of its filled states, over all its element's atoms, and its marks are the means around their 10% and 90% points. Its count includes its share of the bonds, so a formally empty shell has one too.", "Energies are from the valence-band top, and states are counted down to −12 eV. A shell may have gaps between its marks, so its centre is a mean and needn't be a level. Weight in a distant band can pull a mark far out, and the centre too.", "The shares of the highest filled and the lowest empty state are means over any states that are degenerate with them. Those within 0.3 eV can differ, since a flatter band nearby can outweigh that state.", "The rest of the states lies in shells that aren't named, such as most elements' outer s, or in no orbital, as between the atoms.", "The remaining notes are on the crystal's structure and ground state.", "In a crystal of molecules, the gap in r²SCAN+rVV10 was typically 35 to 45% narrower than by G₀W₀ in our tests."], "caution": "Some of these results are doubtful; see the notes after them.", "values": {"filled_shells": {"C 2p": {"electrons_per_atom": 2.7, "centre_eV": -5.3, "lower_mark_eV": -10.3, "upper_mark_eV": -1.2}, "H 1s": {"electrons_per_atom": 0.6, "centre_eV": -6.26, "lower_mark_eV": -10.7, "upper_mark_eV": -3.6}, "O 2p": {"electrons_per_atom": 4.6, "centre_eV": -3.49, "lower_mark_eV": -8.3, "upper_mark_eV": -0.8}, "N 2p": {"electrons_per_atom": 2.6, "centre_eV": -7.14, "lower_mark_eV": -11.4, "upper_mark_eV": -3.0}}, "shares_within_0.3_eV_of_the_valence_band_top_percent": {"O 2p": 54, "C 2p": 36, "N 2p": 8, "the rest": 1}, "shares_within_0.3_eV_of_the_conduction_band_bottom_percent": {"C 2p": 64, "O 2p": 18, "N 2p": 15, "the rest": 3}, "shares_of_the_highest_filled_state_percent": {"O 2p": 50, "C 2p": 41, "N 2p": 8, "the rest": 1}, "shares_of_the_lowest_empty_state_percent": {"C 2p": 71, "O 2p": 15, "N 2p": 11, "the rest": 3}}, "structure": {"cell": {"a": 6.756, "b": 5.844, "c": 7.761, "beta": 112.5}, "sites": [["C", "2e", 0.0231, 0.25, 0.3868], ["C", "2e", 0.0433, 0.25, 0.0873], ["C", "2e", 0.2445, 0.25, 0.47], ["C", "2e", 0.2636, 0.25, 0.1722], ["C", "2e", 0.355, 0.25, 0.6779], ["C", "2e", 0.9195, 0.25, 0.1945], ["H", "2e", 0.3682, 0.25, 0.0963], ["H", "2e", 0.606, 0.25, 0.6276], ["H", "2e", 0.7465, 0.25, 0.1293], ["H", "2e", 0.9355, 0.25, 0.4776], ["H", "2e", 0.9728, 0.25, 0.9367], ["O", "2e", 0.2519, 0.25, 0.7763], ["O", "2e", 0.5662, 0.25, 0.7449], ["O", "2e", 0.5727, 0.25, 0.433], ["N", "2e", 0.3613, 0.25, 0.3596]], "relaxed_in": "r²SCAN+rVV10", "starting_structure": "a measured one from the Crystallography Open Database"}, "ground_state": {"method": "r²SCAN+rVV10", "program": "our DFT code", "energy_above_hull_meV_per_atom": 335, "magnetic_order": "none"}, "notes_on_the_results": {"notes": ["What a shell has below the lowest energy that is counted, as in the 2s bands of N, O and F, is left out, so its count can be short. That limit may run through a band here, so the marks and centres of C 2p, H 1s and N 2p may depend on it.", "The remaining notes are on the crystal's structure and ground state.", "Another structure of this formula, in space group P-1, made of separate C₆H₅O₃N molecules whose atoms are bonded differently, lies 160 meV per atom below the crystal."]}, "run_times": {"this_property": ["Our DFT code, r²SCAN+rVV10 single point with density of states (30 atoms, 80 k-points, 720-point k-mesh for the density of states): 68 s on 16 vCPUs (Intel Xeon)."]}}